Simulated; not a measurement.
{"material": "amorphous Hf₀.₆Si₀.₄O₁.₂₂N₀.₅₂ on 4H-SiC", "family": "amorphous insulators on GaN and silicon carbide", "design": {"channel": "4H-SiC", "host": "Hf", "guest": "Si", "share": 0.4, "nitrogen": 0.3}, "what": "one periodic stack of amorphous Hf₀.₆Si₀.₄O₁.₂₂N₀.₅₂ and 4H-SiC(0001), with two interfaces", "formula": "Hf24C120H24N24O56Si136", "method": "Quenched from the melt with the learned potential PET-MAD, and partly relaxed in r²SCAN with the channel's inner planes held. The barriers use this stack's line-up, HSE06 edges for the channel, and dielectric-dependent PBE0 edges for the vibrating glass. The channel is two mirrored halves, whose backs are capped with hydrogen and face each other across a gap.", "check_against_measurements": {"summary": "Barriers for holes were compared with 18 photoemission values from three groups, mostly of simple oxides on GaN. A change of insulator within one group's values was 0.63 eV off, against 1.03 eV for predicting no change, but among the metal oxides alone it was hardly better than predicting no change. Barriers for electrons failed the same check (1.6 eV off, no better than no change), and oxynitrides, the interface's own dipole and the other properties are unchecked.", "properties": {"barrier for holes": {"bar": "missed, with an error in a change of 0.63 eV, where 0.5 was allowed and predicting no change gives 1.03", "least_change_taken_as_resolved": "0.65 eV"}}, "failed": {"barrier for electrons": "an error in a change of 1.63 eV, against a bar of 0.50 and 1.60 for predicting no change"}}, "known_limit": "Against 12 measured cases on GaN and SiC, ten of this method's conduction edges were within about 0.8 eV, as often high as low. MgO's was about 3 eV too low, and that of an oxide of Al and Ti 1.5 eV too high. So a change in the barrier for electrons between insulators was no better than predicting none.", "caveats": ["By our own rule, a cell is partly crystallised if its cations' strongest Bragg peak is over half a perfect crystal's. Glassy ones have 0.15 to 0.4 of it, and some lie between.", "The hybrid's gaps of these glasses can miss those of real films by about 2 eV either way. Silica's is 9.9 eV against a measured 8.9 (Afanas'ev and Stesmans, 2000), and MgO's barriers on GaN are 2.3 eV for holes and 0.1 for electrons, against a measured 1.2 and 2.8 (Supardan and colleagues, 2019)."], "against_photoemission": "This very pair wasn't compared. In the check's HfO₂ on 4H-SiC, the insulator's conduction edge over the channel's valence edge is 0.23 eV above one group's measured value, and the barrier for holes is 0.57 eV above one group's measured value. Nitrogen moves the valence edge, and this design may miss by another amount.", "quench_ps": 13.8, "partly_crystallised": false, "strongest_bragg_peak_of_the_cations": 0.228, "barriers_ev": {"electrons": 0.809, "holes": 1.212}, "r2scan_gap_at_one_k_point_ev": 2.322, "largest_force_left_ev_angstrom": 0.299, "structure_from_learned_potential": {"lattice_angstrom": [[9.228, 5.328, 0.0], [-9.228, 5.328, 0.0], [0.0, 0.0, 46.405]], "sites_fractional": [["Si", 0.9987, 0.4992, 0.5919], ["Si", 0.1708, 0.8359, 0.5904], ["Si", 0.0055, 0.0039, 0.586], ["Si", 0.1659, 0.334, 0.589], ["Si", 0.3346, 0.6707, 0.591], ["Si", 0.333, 0.1734, 0.5897], ["Si", 0.5085, 0.5033, 0.5894], ["Si", 0.658, 0.8319, 0.5906], ["Si", 0.5061, 0.0112, 0.5949], ["Si", 0.6693, 0.3368, 0.5913], ["Si", 0.8386, 0.6862, 0.5958], ["Si", 0.8362, 0.1623, 0.5897], ["C", 0.1668, 0.666, 0.5778], ["C", 0.3381, 0.0058, 0.5787], ["C", 0.1689, 0.1719, 0.5744], ["C", 0.337, 0.504, 0.5777], ["C", 0.4965, 0.8401, 0.5778], ["C", 0.5031, 0.3352, 0.5765], ["C", 0.6703, 0.672, 0.5775], ["C", 0.8315, 0.9953, 0.576], ["C", 0.6703, 0.1695, 0.578], ["C", 0.835, 0.5098, 0.5801], ["C", 0.0045, 0.8358, 0.5766], ["C", 0.9994, 0.3342, 0.5765], ["Si", 0.1666, 0.6662, 0.5367], ["Si", 0.3349, 0.001, 0.5371], ["Si", 0.1673, 0.1677, 0.5349], ["Si", 0.334, 0.5011, 0.5365], ["Si", 0.499, 0.8351, 0.5368], ["Si", 0.5007, 0.3335, 0.5361], ["Si", 0.6683, 0.6678, 0.5368], ["Si", 0.8323, 0.9988, 0.5357], ["Si", 0.6667, 0.1667, 0.5369], ["Si", 0.8335, 0.5026, 0.5378], ["Si", 0.0001, 0.8324, 0.5362], ["Si", 0.9995, 0.3335, 0.5361], ["C", 0.1667, 0.5, 0.5228], ["C", 0.3333, 0.8333, 0.5228], ["C", 0.1667, 1.0, 0.5228], ["C", 0.3333, 0.3333, 0.5228], ["C", 0.5, 0.6667, 0.5228], ["C", 0.5, 0.1667, 0.5228], ["C", 0.6667, 0.5, 0.5228], ["C", 0.8333, 0.8333, 0.5228], ["C", 0.6667, 1.0, 0.5228], ["C", 0.8333, 0.3333, 0.5228], ["C", 0.0, 0.6667, 0.5228], ["C", 0.0, 0.1667, 0.5228], ["Si", 0.1667, 0.5, 0.482], ["Si", 0.3333, 0.8333, 0.482], ["Si", 0.1667, 1.0, 0.482], ["Si", 0.3333, 0.3333, 0.482], ["Si", 0.5, 0.6667, 0.482], ["Si", 0.5, 0.1667, 0.482], ["Si", 0.6667, 0.5, 0.482], ["Si", 0.8333, 0.8333, 0.482], ["Si", 0.6667, 1.0, 0.482], ["Si", 0.8333, 0.3333, 0.482], ["Si", 0.0, 0.6667, 0.482], ["Si", 0.0, 0.1667, 0.482], ["C", 0.1667, 0.6667, 0.4684], ["C", 0.3333, 0.0, 0.4684], ["C", 0.1667, 0.1667, 0.4684], ["C", 0.3333, 0.5, 0.4684], ["C", 0.5, 0.8333, 0.4684], ["C", 0.5, 0.3333, 0.4684], ["C", 0.6667, 0.6667, 0.4684], ["C", 0.8333, 0.0, 0.4684], ["C", 0.6667, 0.1667, 0.4684], ["C", 0.8333, 0.5, 0.4684], ["C", 0.0, 0.8333, 0.4684], ["C", 0.0, 0.3333, 0.4684], ["Si", 0.1667, 0.6667, 0.4278], ["Si", 0.3333, 0.0, 0.4278], ["Si", 0.1667, 0.1667, 0.4278], ["Si", 0.3333, 0.5, 0.4278], ["Si", 0.5, 0.8333, 0.4278], ["Si", 0.5, 0.3333, 0.4278], ["Si", 0.6667, 0.6667, 0.4278], ["Si", 0.8333, 0.0, 0.4278], ["Si", 0.6667, 0.1667, 0.4278], ["Si", 0.8333, 0.5, 0.4278], ["Si", 0.0, 0.8333, 0.4278], ["Si", 0.0, 0.3333, 0.4278], ["C", 1.0, 0.5, 0.4143], ["C", 0.1667, 0.8333, 0.4143], ["C", 0.0, 0.0, 0.4143], ["C", 0.1667, 0.3333, 0.4143], ["C", 0.3333, 0.6667, 0.4143], ["C", 0.3333, 0.1667, 0.4143], ["C", 0.5, 0.5, 0.4143], ["C", 0.6667, 0.8333, 0.4143], ["C", 0.5, 1.0, 0.4143], ["C", 0.6667, 0.3333, 0.4143], ["C", 0.8333, 0.6667, 0.4143], ["C", 0.8333, 0.1667, 0.4143], ["Si", 1.0, 0.5, 0.3735], ["Si", 0.1667, 0.8333, 0.3735], ["Si", 0.0, 0.0, 0.3735], ["Si", 0.1667, 0.3333, 0.3735], ["Si", 0.3333, 0.6667, 0.3735], ["Si", 0.3333, 0.1667, 0.3735], ["Si", 0.5, 0.5, 0.3735], ["Si", 0.6667, 0.8333, 0.3735], ["Si", 0.5, 1.0, 0.3735], ["Si", 0.6667, 0.3333, 0.3735], ["Si", 0.8333, 0.6667, 0.3735], ["Si", 0.8333, 0.1667, 0.3735], ["C", 0.1667, 0.6667, 0.3599], ["C", 0.3333, 0.0, 0.3599], ["C", 0.1667, 0.1667, 0.3599], ["C", 0.3333, 0.5, 0.3599], ["C", 0.5, 0.8333, 0.3599], ["C", 0.5, 0.3333, 0.3599], ["C", 0.6667, 0.6667, 0.3599], ["C", 0.8333, 0.0, 0.3599], ["C", 0.6667, 0.1667, 0.3599], ["C", 0.8333, 0.5, 0.3599], ["C", 0.0, 0.8333, 0.3599], ["C", 0.0, 0.3333, 0.3599], ["H", 0.1667, 0.6667, 0.3369], ["H", 0.3333, 0.0, 0.3369], ["H", 0.1667, 0.1667, 0.3369], ["H", 0.3333, 0.5, 0.3369], ["H", 0.5, 0.8333, 0.3369], ["H", 0.5, 0.3333, 0.3369], ["H", 0.6667, 0.6667, 0.3369], ["H", 0.8333, 0.0, 0.3369], ["H", 0.6667, 0.1667, 0.3369], ["H", 0.8333, 0.5, 0.3369], ["H", 0.0, 0.8333, 0.3369], ["H", 0.0, 0.3333, 0.3369], ["Si", 0.9987, 0.5049, 0.0005], ["Si", 0.1699, 0.8373, 0.0012], ["Si", 0.9982, 0.0035, 0.0009], ["Si", 0.1684, 0.3393, 0.9979], ["Si", 0.3346, 0.6714, 0.0022], ["Si", 0.3308, 0.1653, 0.0011], ["Si", 0.4979, 0.5049, 0.0009], ["Si", 0.6617, 0.835, 0.0019], ["Si", 0.5006, 0.0055, 0.0011], ["Si", 0.6672, 0.3431, 0.9964], ["Si", 0.8334, 0.6773, 0.999], ["Si", 0.8338, 0.1714, 0.9988], ["C", 0.1659, 0.6693, 0.0143], ["C", 0.3344, 0.0031, 0.0152], ["C", 0.1656, 0.1709, 0.0129], ["C", 0.3321, 0.502, 0.0146], ["C", 0.4997, 0.8394, 0.0148], ["C", 0.4995, 0.3367, 0.0121], ["C", 0.6656, 0.669, 0.0144], ["C", 0.8309, 0.0036, 0.0137], ["C", 0.6683, 0.1754, 0.0117], ["C", 0.8312, 0.5067, 0.0117], ["C", 0.0017, 0.8375, 0.0134], ["C", 0.0003, 0.3367, 0.0126], ["Si", 0.1664, 0.6669, 0.0547], ["Si", 0.3334, 0.0003, 0.0551], ["Si", 0.1663, 0.1677, 0.054], ["Si", 0.3327, 0.4997, 0.0546], ["Si", 0.5001, 0.8345, 0.055], ["Si", 0.5006, 0.3341, 0.0538], ["Si", 0.6666, 0.6667, 0.0546], ["Si", 0.8329, 0.001, 0.0544], ["Si", 0.6673, 0.169, 0.0536], ["Si", 0.8323, 0.501, 0.0535], ["Si", 0.0001, 0.8337, 0.0543], ["Si", 0.0004, 0.3337, 0.0537], ["C", 0.1667, 0.5, 0.0677], ["C", 0.3333, 0.8333, 0.0677], ["C", 0.1667, 1.0, 0.0677], ["C", 0.3333, 0.3333, 0.0677], ["C", 0.5, 0.6667, 0.0677], ["C", 0.5, 0.1667, 0.0677], ["C", 0.6667, 0.5, 0.0677], ["C", 0.8333, 0.8333, 0.0677], ["C", 0.6667, 1.0, 0.0677], ["C", 0.8333, 0.3333, 0.0677], ["C", 0.0, 0.6667, 0.0677], ["C", 0.0, 0.1667, 0.0677], ["Si", 0.1667, 0.5, 0.1085], ["Si", 0.3333, 0.8333, 0.1085], ["Si", 0.1667, 1.0, 0.1085], ["Si", 0.3333, 0.3333, 0.1085], ["Si", 0.5, 0.6667, 0.1085], ["Si", 0.5, 0.1667, 0.1085], ["Si", 0.6667, 0.5, 0.1085], ["Si", 0.8333, 0.8333, 0.1085], ["Si", 0.6667, 1.0, 0.1085], ["Si", 0.8333, 0.3333, 0.1085], ["Si", 0.0, 0.6667, 0.1085], ["Si", 0.0, 0.1667, 0.1085], ["C", 0.1667, 0.6667, 0.1221], ["C", 0.3333, 0.0, 0.1221], ["C", 0.1667, 0.1667, 0.1221], ["C", 0.3333, 0.5, 0.1221], ["C", 0.5, 0.8333, 0.1221], ["C", 0.5, 0.3333, 0.1221], ["C", 0.6667, 0.6667, 0.1221], ["C", 0.8333, 0.0, 0.1221], ["C", 0.6667, 0.1667, 0.1221], ["C", 0.8333, 0.5, 0.1221], ["C", 0.0, 0.8333, 0.1221], ["C", 0.0, 0.3333, 0.1221], ["Si", 0.1667, 0.6667, 0.1628], ["Si", 0.3333, 0.0, 0.1628], ["Si", 0.1667, 0.1667, 0.1628], ["Si", 0.3333, 0.5, 0.1628], ["Si", 0.5, 0.8333, 0.1628], ["Si", 0.5, 0.3333, 0.1628], ["Si", 0.6667, 0.6667, 0.1628], ["Si", 0.8333, 0.0, 0.1628], ["Si", 0.6667, 0.1667, 0.1628], ["Si", 0.8333, 0.5, 0.1628], ["Si", 0.0, 0.8333, 0.1628], ["Si", 0.0, 0.3333, 0.1628], ["C", 1.0, 0.5, 0.1762], ["C", 0.1667, 0.8333, 0.1762], ["C", 0.0, 0.0, 0.1762], ["C", 0.1667, 0.3333, 0.1762], ["C", 0.3333, 0.6667, 0.1762], ["C", 0.3333, 0.1667, 0.1762], ["C", 0.5, 0.5, 0.1762], ["C", 0.6667, 0.8333, 0.1762], ["C", 0.5, 1.0, 0.1762], ["C", 0.6667, 0.3333, 0.1762], ["C", 0.8333, 0.6667, 0.1762], ["C", 0.8333, 0.1667, 0.1762], ["Si", 1.0, 0.5, 0.217], ["Si", 0.1667, 0.8333, 0.217], ["Si", 0.0, 0.0, 0.217], ["Si", 0.1667, 0.3333, 0.217], ["Si", 0.3333, 0.6667, 0.217], ["Si", 0.3333, 0.1667, 0.217], ["Si", 0.5, 0.5, 0.217], ["Si", 0.6667, 0.8333, 0.217], ["Si", 0.5, 1.0, 0.217], ["Si", 0.6667, 0.3333, 0.217], ["Si", 0.8333, 0.6667, 0.217], ["Si", 0.8333, 0.1667, 0.217], ["C", 0.1667, 0.6667, 0.2306], ["C", 0.3333, 0.0, 0.2306], ["C", 0.1667, 0.1667, 0.2306], ["C", 0.3333, 0.5, 0.2306], ["C", 0.5, 0.8333, 0.2306], ["C", 0.5, 0.3333, 0.2306], ["C", 0.6667, 0.6667, 0.2306], ["C", 0.8333, 0.0, 0.2306], ["C", 0.6667, 0.1667, 0.2306], ["C", 0.8333, 0.5, 0.2306], ["C", 0.0, 0.8333, 0.2306], ["C", 0.0, 0.3333, 0.2306], ["H", 0.1667, 0.6667, 0.2537], ["H", 0.3333, 0.0, 0.2537], ["H", 0.1667, 0.1667, 0.2537], ["H", 0.3333, 0.5, 0.2537], ["H", 0.5, 0.8333, 0.2537], ["H", 0.5, 0.3333, 0.2537], ["H", 0.6667, 0.6667, 0.2537], ["H", 0.8333, 0.0, 0.2537], ["H", 0.6667, 0.1667, 0.2537], ["H", 0.8333, 0.5, 0.2537], ["H", 0.0, 0.8333, 0.2537], ["H", 0.0, 0.3333, 0.2537], ["O", 0.3445, 0.9869, 0.9177], ["O", 0.9179, 0.8978, 0.6896], ["O", 0.1051, 0.8532, 0.7412], ["Si", 0.2588, 0.4488, 0.6986], ["Hf", 0.3462, 0.6412, 0.8808], ["Si", 0.8787, 0.6847, 0.8893], ["N", 0.0141, 0.2348, 0.7912], ["N", 0.052, 0.5253, 0.7377], ["Hf", 0.1757, 0.727, 0.7216], ["O", 0.9964, 0.4774, 0.6267], ["N", 0.9295, 0.5851, 0.8671], ["O", 0.2472, 0.1471, 0.7279], ["Hf", 0.9459, 0.7806, 0.7736], ["Hf", 0.986, 0.0026, 0.8914], ["N", 0.9854, 0.0371, 0.8461], ["N", 0.35, 0.6744, 0.9658], ["O", 0.3843, 0.6007, 0.6833], ["Si", 0.8406, 0.8669, 0.8414], ["O", 0.633, 0.0242, 0.7919], ["N", 0.3256, 0.1438, 0.9641], ["O", 0.2149, 0.1789, 0.9029], ["O", 0.5793, 0.3586, 0.8557], ["O", 0.5161, 0.502, 0.6247], ["N", 0.6533, 0.8173, 0.9647], ["Hf", 0.3535, 0.4892, 0.6446], ["O", 0.0755, 0.7129, 0.6861], ["O", 0.0046, 0.5148, 0.9654], ["Hf", 0.3845, 0.3024, 0.8747], ["Hf", 0.9656, 0.3172, 0.6531], ["Hf", 0.0894, 0.1042, 0.6993], ["O", 0.6567, 0.3232, 0.6263], ["O", 0.0264, 0.0216, 0.6215], ["O", 0.9291, 0.4147, 0.8297], ["Si", 0.4956, 0.6708, 0.9511], ["N", 0.1826, 0.3515, 0.9605], ["O", 0.8314, 0.1722, 0.9634], ["Hf", 0.5604, 0.9602, 0.8379], ["Si", 0.1606, 0.1608, 0.6402], ["Hf", 0.0468, 0.8217, 0.6559], ["N", 0.7845, 0.8113, 0.7567], ["O", 0.6701, 0.3636, 0.9606], ["O", 0.971, 0.9892, 0.9658], ["Hf", 0.7638, 0.3604, 0.8639], ["Si", 0.3531, 0.3182, 0.7416], ["Hf", 0.169, 0.533, 0.9438], ["N", 0.7283, 0.2822, 0.907], ["N", 0.0215, 0.8301, 0.9073], ["N", 0.2581, 0.4051, 0.734], ["O", 0.8315, 0.7108, 0.9638], ["O", 0.6231, 0.9594, 0.7334], ["N", 0.8172, 0.7848, 0.8726], ["O", 0.3414, 0.6663, 0.628], ["O", 0.1712, 0.0427, 0.6648], ["Si", 0.5766, 0.2885, 0.712], ["Si", 0.6165, 0.2024, 0.6514], ["O", 0.1056, 0.4255, 0.6861], ["O", 0.3138, 0.2425, 0.8338], ["Hf", 0.1204, 0.1431, 0.8119], ["N", 0.6353, 0.8303, 0.627], ["N", 0.1416, 0.9679, 0.7958], ["O", 0.6653, 0.3066, 0.8039], ["O", 0.5021, 0.3845, 0.723], ["Si", 0.2051, 0.8861, 0.8201], ["Si", 0.6724, 0.388, 0.925], ["N", 0.1981, 0.6422, 0.9073], ["Hf", 0.0375, 0.3143, 0.75], ["Si", 0.457, 0.8968, 0.7834], ["Si", 0.3375, 0.9964, 0.9519], ["Hf", 0.8244, 0.9254, 0.6475], ["O", 0.3135, 0.187, 0.6242], ["O", 0.9487, 0.1776, 0.9014], ["O", 0.5011, 0.3439, 0.9156], ["O", 0.766, 0.2343, 0.6676], ["O", 0.5689, 0.5457, 0.8006], ["Si", 0.0402, 0.5847, 0.8399], ["Si", 0.8225, 0.8536, 0.9518], ["O", 0.2064, 0.9159, 0.8545], ["O", 0.1741, 0.8274, 0.6254], ["O", 0.8487, 0.1416, 0.6242], ["O", 0.2807, 0.3293, 0.6787], ["O", 0.3586, 0.4627, 0.8725], ["Hf", 0.3127, 0.2906, 0.9396], ["N", 0.5211, 0.0299, 0.634], ["N", 0.9504, 0.1262, 0.7264], ["O", 0.0107, 0.1476, 0.6633], ["O", 0.0785, 0.7112, 0.8145], ["O", 0.4871, 0.0097, 0.9655], ["O", 0.8134, 0.9252, 0.9213], ["O", 0.197, 0.8527, 0.966], ["O", 0.7634, 0.5536, 0.9117], ["Hf", 0.6474, 0.7466, 0.7916], ["O", 0.8443, 0.7812, 0.812], ["O", 0.1981, 0.6131, 0.8493], ["N", 0.8577, 0.7437, 0.6321], ["O", 0.5389, 0.2416, 0.6779], ["O", 0.4915, 0.5164, 0.9646], ["Hf", 0.1965, 0.828, 0.8936], ["O", 0.461, 0.855, 0.8726], ["Si", 0.8711, 0.4611, 0.7436], ["Hf", 0.7823, 0.1287, 0.923], ["Hf", 0.4963, 0.8471, 0.6561], ["O", 0.7503, 0.3991, 0.7179], ["O", 0.6868, 0.8662, 0.8311], ["Hf", 0.7793, 0.9265, 0.7211], ["O", 0.7161, 0.1589, 0.8461], ["O", 0.6781, 0.9051, 0.6799], ["O", 0.3942, 0.8708, 0.697], ["O", 0.8388, 0.3105, 0.7611], ["O", 0.8541, 0.5745, 0.7641], ["O", 0.4635, 0.7524, 0.7911], ["N", 0.1659, 0.3229, 0.6266], ["Hf", 0.2953, 0.0414, 0.7588], ["Hf", 0.5085, 0.3463, 0.8083], ["N", 0.3827, 0.9415, 0.8118], ["Si", 0.4838, 0.972, 0.7253], ["Hf", 0.8091, 0.2346, 0.8016], ["N", 0.3604, 0.8766, 0.7531], ["N", 0.3592, 0.2567, 0.7753], ["O", 0.4643, 0.6405, 0.9176], ["N", 0.4962, 0.133, 0.7318]]}, "structure_after_r2scan": {"lattice_angstrom": [[9.228, 5.328, 0.0], [-9.228, 5.328, 0.0], [0.0, 0.0, 46.405]], "sites_fractional": [["Si", 0.0009, 0.4963, 0.592], ["Si", 0.1712, 0.8332, 0.5905], ["Si", 0.0059, 0.004, 0.5865], ["Si", 0.1665, 0.3304, 0.5898], ["Si", 0.3366, 0.669, 0.5908], ["Si", 0.3314, 0.1684, 0.5903], ["Si", 0.5068, 0.5008, 0.5896], ["Si", 0.6643, 0.8326, 0.5896], ["Si", 0.5081, 0.0099, 0.5936], ["Si", 0.6681, 0.3343, 0.5915], ["Si", 0.8399, 0.6801, 0.5947], ["Si", 0.8385, 0.1648, 0.5889], ["C", 0.1682, 0.6643, 0.5779], ["C", 0.3382, 0.0032, 0.5786], ["C", 0.1701, 0.17, 0.5747], ["C", 0.3364, 0.5017, 0.5778], ["C", 0.4989, 0.8379, 0.5778], ["C", 0.5018, 0.3326, 0.5771], ["C", 0.6708, 0.6685, 0.5773], ["C", 0.8338, 0.997, 0.5755], ["C", 0.6716, 0.1699, 0.5775], ["C", 0.8358, 0.5055, 0.5802], ["C", 0.0056, 0.8353, 0.5767], ["C", 0.0025, 0.3342, 0.5762], ["Si", 0.1668, 0.6657, 0.5367], ["Si", 0.3347, 0.0006, 0.537], ["Si", 0.1674, 0.1675, 0.5352], ["Si", 0.3334, 0.5003, 0.5365], ["Si", 0.4992, 0.8346, 0.5367], ["Si", 0.5003, 0.3329, 0.5364], ["Si", 0.6682, 0.6669, 0.5366], ["Si", 0.8328, 0.999, 0.5356], ["Si", 0.6669, 0.1669, 0.5367], ["Si", 0.8337, 0.5015, 0.5377], ["Si", 0.0004, 0.8326, 0.5363], ["Si", 0.0005, 0.3337, 0.5361], ["C", 0.1667, 0.5, 0.5228], ["C", 0.3333, 0.8333, 0.5228], ["C", 0.1667, 1.0, 0.5228], ["C", 0.3333, 0.3333, 0.5228], ["C", 0.5, 0.6667, 0.5228], ["C", 0.5, 0.1667, 0.5228], ["C", 0.6667, 0.5, 0.5228], ["C", 0.8333, 0.8333, 0.5228], ["C", 0.6667, 1.0, 0.5228], ["C", 0.8333, 0.3333, 0.5228], ["C", 0.0, 0.6667, 0.5228], ["C", 0.0, 0.1667, 0.5228], ["Si", 0.1667, 0.5, 0.482], ["Si", 0.3333, 0.8333, 0.482], ["Si", 0.1667, 1.0, 0.482], ["Si", 0.3333, 0.3333, 0.482], ["Si", 0.5, 0.6667, 0.482], ["Si", 0.5, 0.1667, 0.482], ["Si", 0.6667, 0.5, 0.482], ["Si", 0.8333, 0.8333, 0.482], ["Si", 0.6667, 1.0, 0.482], ["Si", 0.8333, 0.3333, 0.482], ["Si", 0.0, 0.6667, 0.482], ["Si", 0.0, 0.1667, 0.482], ["C", 0.1667, 0.6667, 0.4684], ["C", 0.3333, 0.0, 0.4684], ["C", 0.1667, 0.1667, 0.4684], ["C", 0.3333, 0.5, 0.4684], ["C", 0.5, 0.8333, 0.4684], ["C", 0.5, 0.3333, 0.4684], ["C", 0.6667, 0.6667, 0.4684], ["C", 0.8333, 0.0, 0.4684], ["C", 0.6667, 0.1667, 0.4684], ["C", 0.8333, 0.5, 0.4684], ["C", 0.0, 0.8333, 0.4684], ["C", 0.0, 0.3333, 0.4684], ["Si", 0.1667, 0.6667, 0.4278], ["Si", 0.3333, 0.0, 0.4278], ["Si", 0.1667, 0.1667, 0.4278], ["Si", 0.3333, 0.5, 0.4278], ["Si", 0.5, 0.8333, 0.4278], ["Si", 0.5, 0.3333, 0.4278], ["Si", 0.6667, 0.6667, 0.4278], ["Si", 0.8333, 0.0, 0.4278], ["Si", 0.6667, 0.1667, 0.4278], ["Si", 0.8333, 0.5, 0.4278], ["Si", 0.0, 0.8333, 0.4278], ["Si", 0.0, 0.3333, 0.4278], ["C", 1.0, 0.5, 0.4143], ["C", 0.1667, 0.8333, 0.4143], ["C", 0.0, 0.0, 0.4143], ["C", 0.1667, 0.3333, 0.4143], ["C", 0.3333, 0.6667, 0.4143], ["C", 0.3333, 0.1667, 0.4143], ["C", 0.5, 0.5, 0.4143], ["C", 0.6667, 0.8333, 0.4143], ["C", 0.5, 1.0, 0.4143], ["C", 0.6667, 0.3333, 0.4143], ["C", 0.8333, 0.6667, 0.4143], ["C", 0.8333, 0.1667, 0.4143], ["Si", 1.0, 0.5, 0.3735], ["Si", 0.1667, 0.8333, 0.3735], ["Si", 0.0, 0.0, 0.3735], ["Si", 0.1667, 0.3333, 0.3735], ["Si", 0.3333, 0.6667, 0.3735], ["Si", 0.3333, 0.1667, 0.3735], ["Si", 0.5, 0.5, 0.3735], ["Si", 0.6667, 0.8333, 0.3735], ["Si", 0.5, 1.0, 0.3735], ["Si", 0.6667, 0.3333, 0.3735], ["Si", 0.8333, 0.6667, 0.3735], ["Si", 0.8333, 0.1667, 0.3735], ["C", 0.1667, 0.6667, 0.3599], ["C", 0.3333, 0.0, 0.3599], ["C", 0.1667, 0.1667, 0.3599], ["C", 0.3333, 0.5, 0.3599], ["C", 0.5, 0.8333, 0.3599], ["C", 0.5, 0.3333, 0.3599], ["C", 0.6667, 0.6667, 0.3599], ["C", 0.8333, 0.0, 0.3599], ["C", 0.6667, 0.1667, 0.3599], ["C", 0.8333, 0.5, 0.3599], ["C", 0.0, 0.8333, 0.3599], ["C", 0.0, 0.3333, 0.3599], ["H", 0.1667, 0.6667, 0.3369], ["H", 0.3333, 0.0, 0.3369], ["H", 0.1667, 0.1667, 0.3369], ["H", 0.3333, 0.5, 0.3369], ["H", 0.5, 0.8333, 0.3369], ["H", 0.5, 0.3333, 0.3369], ["H", 0.6667, 0.6667, 0.3369], ["H", 0.8333, 0.0, 0.3369], ["H", 0.6667, 0.1667, 0.3369], ["H", 0.8333, 0.5, 0.3369], ["H", 0.0, 0.8333, 0.3369], ["H", 0.0, 0.3333, 0.3369], ["Si", 0.9954, 0.4993, 0.0007], ["Si", 0.167, 0.8318, 0.001], ["Si", 0.9934, 0.9949, 0.0004], ["Si", 0.166, 0.3314, 0.9978], ["Si", 0.3322, 0.6656, 0.0015], ["Si", 0.3274, 0.1595, 0.9999], ["Si", 0.4958, 0.4989, 0.0002], ["Si", 0.6592, 0.8299, 0.0016], ["Si", 0.4975, 0.9998, 0.001], ["Si", 0.6637, 0.3321, 0.9968], ["Si", 0.8297, 0.6673, 0.9998], ["Si", 0.832, 0.1649, 0.9988], ["C", 0.1639, 0.6645, 0.014], ["C", 0.3317, 0.9986, 0.0149], ["C", 0.1619, 0.1635, 0.0123], ["C", 0.3302, 0.4966, 0.0141], ["C", 0.4971, 0.8341, 0.0145], ["C", 0.4969, 0.3308, 0.0115], ["C", 0.663, 0.6639, 0.0143], ["C", 0.8288, 0.998, 0.0137], ["C", 0.6662, 0.168, 0.0121], ["C", 0.8276, 0.4986, 0.0121], ["C", 0.9988, 0.8311, 0.0135], ["C", 0.9985, 0.3317, 0.0125], ["Si", 0.1664, 0.6663, 0.0545], ["Si", 0.333, 0.9999, 0.0548], ["Si", 0.1657, 0.1663, 0.0538], ["Si", 0.3324, 0.4988, 0.0543], ["Si", 0.4996, 0.8336, 0.0548], ["Si", 0.4998, 0.3329, 0.0535], ["Si", 0.6659, 0.6658, 0.0545], ["Si", 0.8324, 0.9999, 0.0543], ["Si", 0.6669, 0.1675, 0.0536], ["Si", 0.8316, 0.4995, 0.0537], ["Si", 0.9999, 0.8328, 0.0542], ["Si", 0.0002, 0.3328, 0.0536], ["C", 0.1667, 0.5, 0.0677], ["C", 0.3333, 0.8333, 0.0677], ["C", 0.1667, 1.0, 0.0677], ["C", 0.3333, 0.3333, 0.0677], ["C", 0.5, 0.6667, 0.0677], ["C", 0.5, 0.1667, 0.0677], ["C", 0.6667, 0.5, 0.0677], ["C", 0.8333, 0.8333, 0.0677], ["C", 0.6667, 1.0, 0.0677], ["C", 0.8333, 0.3333, 0.0677], ["C", 0.0, 0.6667, 0.0677], ["C", 0.0, 0.1667, 0.0677], ["Si", 0.1667, 0.5, 0.1085], ["Si", 0.3333, 0.8333, 0.1085], ["Si", 0.1667, 1.0, 0.1085], ["Si", 0.3333, 0.3333, 0.1085], ["Si", 0.5, 0.6667, 0.1085], ["Si", 0.5, 0.1667, 0.1085], ["Si", 0.6667, 0.5, 0.1085], ["Si", 0.8333, 0.8333, 0.1085], ["Si", 0.6667, 1.0, 0.1085], ["Si", 0.8333, 0.3333, 0.1085], ["Si", 0.0, 0.6667, 0.1085], ["Si", 0.0, 0.1667, 0.1085], ["C", 0.1667, 0.6667, 0.1221], ["C", 0.3333, 0.0, 0.1221], ["C", 0.1667, 0.1667, 0.1221], ["C", 0.3333, 0.5, 0.1221], ["C", 0.5, 0.8333, 0.1221], ["C", 0.5, 0.3333, 0.1221], ["C", 0.6667, 0.6667, 0.1221], ["C", 0.8333, 0.0, 0.1221], ["C", 0.6667, 0.1667, 0.1221], ["C", 0.8333, 0.5, 0.1221], ["C", 0.0, 0.8333, 0.1221], ["C", 0.0, 0.3333, 0.1221], ["Si", 0.1667, 0.6667, 0.1628], ["Si", 0.3333, 0.0, 0.1628], ["Si", 0.1667, 0.1667, 0.1628], ["Si", 0.3333, 0.5, 0.1628], ["Si", 0.5, 0.8333, 0.1628], ["Si", 0.5, 0.3333, 0.1628], ["Si", 0.6667, 0.6667, 0.1628], ["Si", 0.8333, 0.0, 0.1628], ["Si", 0.6667, 0.1667, 0.1628], ["Si", 0.8333, 0.5, 0.1628], ["Si", 0.0, 0.8333, 0.1628], ["Si", 0.0, 0.3333, 0.1628], ["C", 1.0, 0.5, 0.1762], ["C", 0.1667, 0.8333, 0.1762], ["C", 0.0, 0.0, 0.1762], ["C", 0.1667, 0.3333, 0.1762], ["C", 0.3333, 0.6667, 0.1762], ["C", 0.3333, 0.1667, 0.1762], ["C", 0.5, 0.5, 0.1762], ["C", 0.6667, 0.8333, 0.1762], ["C", 0.5, 1.0, 0.1762], ["C", 0.6667, 0.3333, 0.1762], ["C", 0.8333, 0.6667, 0.1762], ["C", 0.8333, 0.1667, 0.1762], ["Si", 1.0, 0.5, 0.217], ["Si", 0.1667, 0.8333, 0.217], ["Si", 0.0, 0.0, 0.217], ["Si", 0.1667, 0.3333, 0.217], ["Si", 0.3333, 0.6667, 0.217], ["Si", 0.3333, 0.1667, 0.217], ["Si", 0.5, 0.5, 0.217], ["Si", 0.6667, 0.8333, 0.217], ["Si", 0.5, 1.0, 0.217], ["Si", 0.6667, 0.3333, 0.217], ["Si", 0.8333, 0.6667, 0.217], ["Si", 0.8333, 0.1667, 0.217], ["C", 0.1667, 0.6667, 0.2306], ["C", 0.3333, 0.0, 0.2306], ["C", 0.1667, 0.1667, 0.2306], ["C", 0.3333, 0.5, 0.2306], ["C", 0.5, 0.8333, 0.2306], ["C", 0.5, 0.3333, 0.2306], ["C", 0.6667, 0.6667, 0.2306], ["C", 0.8333, 0.0, 0.2306], ["C", 0.6667, 0.1667, 0.2306], ["C", 0.8333, 0.5, 0.2306], ["C", 0.0, 0.8333, 0.2306], ["C", 0.0, 0.3333, 0.2306], ["H", 0.1667, 0.6667, 0.2537], ["H", 0.3333, 0.0, 0.2537], ["H", 0.1667, 0.1667, 0.2537], ["H", 0.3333, 0.5, 0.2537], ["H", 0.5, 0.8333, 0.2537], ["H", 0.5, 0.3333, 0.2537], ["H", 0.6667, 0.6667, 0.2537], ["H", 0.8333, 0.0, 0.2537], ["H", 0.6667, 0.1667, 0.2537], ["H", 0.8333, 0.5, 0.2537], ["H", 0.0, 0.8333, 0.2537], ["H", 0.0, 0.3333, 0.2537], ["O", 0.3411, 0.9605, 0.9176], ["O", 0.9063, 0.8529, 0.6897], ["O", 0.0812, 0.7644, 0.7421], ["Si", 0.2647, 0.3889, 0.6985], ["Hf", 0.3236, 0.5766, 0.8818], ["Si", 0.8689, 0.6227, 0.8887], ["N", 0.9866, 0.1565, 0.7921], ["N", 0.0194, 0.4448, 0.7362], ["Hf", 0.1494, 0.6405, 0.7189], ["O", 0.0026, 0.4747, 0.6271], ["N", 0.9054, 0.5093, 0.8668], ["O", 0.2161, 0.0574, 0.729], ["Hf", 0.9204, 0.7044, 0.7731], ["Hf", 0.9711, 0.9431, 0.8903], ["N", 0.9596, 0.965, 0.8451], ["N", 0.344, 0.6631, 0.9648], ["O", 0.414, 0.531, 0.6881], ["Si", 0.8139, 0.7926, 0.8412], ["O", 0.6086, 0.9416, 0.791], ["N", 0.3175, 0.1336, 0.9627], ["O", 0.1928, 0.1067, 0.9028], ["O", 0.5532, 0.2866, 0.8555], ["O", 0.5064, 0.4974, 0.625], ["N", 0.6504, 0.8112, 0.9639], ["Hf", 0.3498, 0.4892, 0.646], ["O", 0.0531, 0.6553, 0.6854], ["O", 0.9993, 0.5076, 0.9656], ["Hf", 0.3632, 0.2355, 0.8762], ["Hf", 0.9698, 0.3096, 0.6529], ["Hf", 0.0751, 0.0645, 0.7003], ["O", 0.652, 0.3192, 0.6268], ["O", 0.0202, 0.0258, 0.6217], ["O", 0.9015, 0.3365, 0.83], ["Si", 0.4916, 0.6614, 0.9503], ["N", 0.1779, 0.3358, 0.96], ["O", 0.8325, 0.1588, 0.9634], ["Hf", 0.5328, 0.886, 0.8357], ["Si", 0.1629, 0.1537, 0.6432], ["Hf", 0.0389, 0.7832, 0.6565], ["N", 0.7625, 0.7364, 0.7559], ["O", 0.6645, 0.335, 0.9611], ["O", 0.9601, 0.9703, 0.9653], ["Hf", 0.7386, 0.2879, 0.8641], ["Si", 0.3189, 0.2268, 0.7432], ["Hf", 0.1585, 0.5134, 0.945], ["N", 0.7097, 0.2253, 0.9078], ["N", 0.0163, 0.7745, 0.904], ["N", 0.2205, 0.3066, 0.7314], ["O", 0.8241, 0.6898, 0.9644], ["O", 0.5944, 0.8764, 0.7334], ["N", 0.796, 0.7134, 0.8723], ["O", 0.3502, 0.667, 0.6285], ["O", 0.1439, 0.0023, 0.6638], ["Si", 0.5506, 0.2173, 0.7134], ["Si", 0.6189, 0.195, 0.6508], ["O", 0.1464, 0.428, 0.684], ["O", 0.2866, 0.1964, 0.8355], ["Hf", 0.1006, 0.0722, 0.8118], ["N", 0.6515, 0.8321, 0.6259], ["N", 0.1118, 0.8873, 0.7957], ["O", 0.6323, 0.2223, 0.8038], ["O", 0.4698, 0.3048, 0.7256], ["Si", 0.1834, 0.811, 0.8191], ["Si", 0.6593, 0.3387, 0.9255], ["N", 0.1853, 0.6001, 0.906], ["Hf", 0.0119, 0.2414, 0.7516], ["Si", 0.4336, 0.8138, 0.7802], ["Si", 0.3329, 0.9862, 0.9514], ["Hf", 0.8325, 0.9039, 0.6486], ["O", 0.307, 0.1706, 0.6251], ["O", 0.9365, 0.1272, 0.9008], ["O", 0.4892, 0.2923, 0.9159], ["O", 0.7713, 0.2363, 0.6669], ["O", 0.5455, 0.4673, 0.7987], ["Si", 0.0193, 0.5039, 0.8411], ["Si", 0.814, 0.8284, 0.9522], ["O", 0.2046, 0.8639, 0.8524], ["O", 0.1731, 0.8171, 0.6254], ["O", 0.8557, 0.1557, 0.6232], ["O", 0.2592, 0.2632, 0.6756], ["O", 0.3221, 0.3833, 0.8899], ["Hf", 0.2925, 0.2671, 0.9357], ["N", 0.5295, 0.0285, 0.6322], ["N", 0.9234, 0.0584, 0.7282], ["O", 0.9955, 0.1272, 0.666], ["O", 0.0648, 0.6341, 0.8165], ["O", 0.482, 0.0011, 0.9655], ["O", 0.8035, 0.8742, 0.9196], ["O", 0.192, 0.8448, 0.9658], ["O", 0.7573, 0.5018, 0.9127], ["Hf", 0.6245, 0.6703, 0.7906], ["O", 0.8181, 0.7082, 0.8116], ["O", 0.1709, 0.5131, 0.8501], ["N", 0.8616, 0.7298, 0.6313], ["O", 0.5246, 0.1968, 0.6785], ["O", 0.4907, 0.5113, 0.9639], ["Hf", 0.2052, 0.7952, 0.8932], ["O", 0.4155, 0.7852, 0.8692], ["Si", 0.8441, 0.3852, 0.7455], ["Hf", 0.7775, 0.0847, 0.9245], ["Hf", 0.5128, 0.8527, 0.6532], ["O", 0.7209, 0.3281, 0.7208], ["O", 0.656, 0.7878, 0.8315], ["Hf", 0.7599, 0.8592, 0.7206], ["O", 0.6843, 0.0811, 0.8465], ["O", 0.68, 0.8879, 0.6795], ["O", 0.3848, 0.8116, 0.6927], ["O", 0.8151, 0.2354, 0.7627], ["O", 0.8311, 0.4957, 0.7674], ["O", 0.4361, 0.6685, 0.7888], ["N", 0.1675, 0.3167, 0.6276], ["Hf", 0.2662, 0.9488, 0.7595], ["Hf", 0.4817, 0.2705, 0.8087], ["N", 0.3562, 0.8665, 0.8068], ["Si", 0.461, 0.8959, 0.7232], ["Hf", 0.784, 0.1568, 0.8026], ["N", 0.3346, 0.7896, 0.7495], ["N", 0.3219, 0.1703, 0.7772], ["O", 0.4714, 0.6392, 0.9164], ["N", 0.4708, 0.0549, 0.7308]]}, "definitions": "The barrier for holes is the channel's valence edge less the insulator's, and that for electrons is the insulator's conduction edge less the channel's. By our own rule, the glass's valence edge passes over one filled level for every 20 anions, which in oxides usually puts it 0.2 to 0.7 eV under the highest, and with nitrogen can put it further. Its conduction edge passes over up to as many empty levels that are spread over fewer than ten atoms.", "run_times": ["r²SCAN and HSE06 on the channel's crystal (8 atoms): 8 s on 16 vCPUs (Intel Xeon).", "melt, quench and vibrations of the glass with PET-MAD, 6 runs (110 atoms): 1,594 to 2,235 s each on 4 vCPUs (AMD EPYC).", "r²SCAN relaxation of the glass in the DFT code, 6 runs (110 atoms): 132 to 493 s each on 16 vCPUs (AMD EPYC, Intel Xeon).", "levels of the glass in the DFT code, once with HSE06 and twice with dielectric-dependent PBE0, 6 runs (110 atoms): 408 to 631 s each on 16 vCPUs (AMD EPYC, Intel Xeon).", "melt and quench of the insulator on the channel with PET-MAD, 10 runs (288 atoms): 636 to 1,786 s each on 16 vCPUs (AMD EPYC, Intel Xeon).", "r²SCAN relaxation of the stack in the DFT code, 10 runs (384 atoms): 231 to 625 s each on 16 vCPUs (AMD EPYC, Intel Xeon)."]}